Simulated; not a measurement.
{"formula": "Sc4RhCu2In", "space_group": "R-3m", "property": "Bader charges", "method": {"name": "r²SCAN, with Bader's analysis of the density", "program": "our DFT code", "known_error": "In our tests on over 100 crystals, our DFT code's and VASP's mean charges of an element differed by 0.01 e in the median, and by about 0.3 e at most, in perchlorates, where our DFT code's match a calculation with all the electrons."}, "notes": ["A Bader charge is not an oxidation state: in a salt it's usually smaller, and in an alloy it also counts how the atoms share the space.", "Our own script averages the atoms' charges, and gives any maximum of the density on a bond between two like atoms of a non-metal or metalloid to those atoms.", "Electrons between the atoms, as in an electride, count as an atom's unless the density has a maximum there."], "structure": {"cell": {"a": 4.692, "c": 22.988}, "sites": [["Sc", "6c", 0, 0, 0.1157], ["Sc", "6c", 0, 0, 0.3683], ["Rh", "3a", 0, 0, 0], ["Cu", "6c", 0, 0, 0.2436], ["In", "3b", 0, 0, 0.5]], "relaxed_in": "r²SCAN", "starting_structure": "a calculated one from the Alexandria database"}, "values": {"mean_charges_e": {"Sc": 1.49, "Rh": -2.27, "Cu": -1.19, "In": -1.31}, "mean_basin_volumes_Å3": {"Sc": 11.6, "Rh": 28.5, "Cu": 21.5, "In": 28.3}}, "ground_state": {"method": "r²SCAN", "program": "our DFT code", "energy_above_hull_meV_per_atom": 32, "magnetic_order": "none"}, "run_times": {"this_property": ["Our DFT code, r²SCAN single point with Bader charges (8 atoms, 784 k-points): 25 s on 4 vCPUs (AMD EPYC)."]}}